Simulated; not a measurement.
{"what": "the Ta 4f and C 1s XPS lines at a defect", "defect": "a vacancy of C", "place": "4.4 Å inside the electrode from interface 1", "stack": "monoclinic HfO₂(001) between TaC(001) electrodes", "model": "The clean cell has 310 atoms and an area of 132 Å², with sides of 11.5 and 11.6 Å. It repeats the electrode and the oxide with no vacuum, so it's a shorted capacitor with two interfaces, whose outer planes of metal are 19.3 Å apart. The electrode is 5 atomic planes of rock-salt TaC(001). It's strained by +1.8% and +0.5% in the plane, to fit the oxide, which has r²SCAN's lattice. The oxide has its exact formula, with no further oxygen for the electrode. From interface 1 to 2, its planes of 10 cations have 13, 17, 20, 20, 20, 18 and 12 O atoms before, between and after them. The electrode has drawn O outwards, so that the oxide's outer layers are rebuilt and have O vacancies of their own. The learned potential PET-MAD annealed its faces from 2200 K, with springs that kept the electrode whole and the layers from mixing. r²SCAN took the lowest of 2 such stacks, tried 14 local disturbances on it (none of the last round lowered it by over 0.06 eV), and relaxed its atoms and period. It is one model, and a real interface has many structures. ", "method": "XPS binding energies by ΔSCF in VASP 6.6.1, with plane waves to 420 eV and PAW potentials, in the meta-GGA r²SCAN, the meta-GGA LAK and the GGA PBEsol, each self-consistent. A binding energy is the total energy with one core electron taken from one atom, less the ground state's, with the atoms held. The valence electrons relax about the hole. The hole is spherical and has no spin, and the other core electrons are frozen, so there are no multiplets, spin–orbit splittings, satellites or widths. The structures were relaxed beforehand in our DFT code's r²SCAN. The runs have the one k-point (¼, ¼, 0), 0.2 eV of Gaussian smearing and no spin. The electron goes to the Fermi level, so the cell stays neutral. The hole's periodic images are removed by this study's own model of a Gaussian charge between grounded plates, with the oxide's calculated optical permittivity. The metal's electrons screen the hole, partly on its own atom, whose gain is counted in the bands within about 1 eV of the Fermi level. Holes are made only in the metal and within about 5.5 Å of it, since in so small a cell a further one and its images can pull the oxide's conduction band down to the Fermi level. The defect has the lowest form that a search found near its site, from starts that were built by rule or proposed by learned potentials. It's named as it was built, and its bonds show what it became. Only a few of the added and near atoms have a hole. Most near ones were picked for a bond to an added atom or for the largest change of their potential in our DFT code, so they aren't typical. The Fermi level sets its charge. Its own images are removed by that model too, with the static permittivity and a charge that is fitted to the far atoms' levels. The PAW files are C, Hf_sv_GW, O and Ta_sv_GW. Where mixing didn't settle, a run went on by direct minimisation, and any error from FEXCP is that first try's.", "known_errors": "Against measurements, this study's HSE06 values (r²SCAN's at metals) were off on average by 0.32 eV (28.4%) in 55 shifts of atoms at interfaces or defects (with the right sign in 50 of the 51 of 0.3 eV or more), 0.33 eV (12.1%) in 16 shifts between layers (with the right sign in 16 of the 16 of 0.3 eV or more) and 0.42 eV (42% of a typical shift of 1 eV) in 38 lines counted from another element's or from a metal's Fermi level. Our marks are 25% with nine right signs in ten for each of the first two groups, and 0.5 eV for the third. By those, the first misses. Without GeO₂'s values, whose miss led us to change Ge's PAW file, the first group was 0.29 eV (26.6%) off, and the first misses. 49 more measured values have no calculated one. A measured peak's assignment to a bonding is itself often inferred, and some were measured on another shell, as Ga's and Ge's 3d. As a test of the frozen core, HSE06's shifts between gas molecules were set against all-electron ΔSCF in PySCF: Ta 4f was, in one shift, 0.02 eV (1%) too small; C 1s was, on average over 6 shifts, 0.09 eV (2%) off, mostly too large. The oxide's binding energies include this model's interface dipole, and are probably too high: against 18 measurements, such stacks' barriers for electrons in our DFT code's HSE06 were 0.8 eV off on average (25%) with oxidised interfaces and 1.3 eV (42%) with stoichiometric ones, mostly too low. In r²SCAN, in two stacks on Ru, a 4 × 4 mesh of k-points lowered the metal's line by 0.12 to 0.13 eV, which can be most of a metal atom's shift, and six of the oxide's by up to 0.06 eV (6% of a shift of 1 eV). In four stacks, twice the area moved eight of the oxide's lines by −0.07 to +0.12 eV. It raised most those whose hole draws part of an electron into the oxide, as happens where the barrier is low. ", "notes": ["The electrode has drawn O outwards, so that the oxide's outer layers are rebuilt and have O vacancies of their own. "], "conventions": "A shift is positive where the binding energy is higher, and counts from a layer's mean line in the clean stack: Ta 4f and C 1s from that of the electrode. A mean line is that of the layer's regular inner atoms, with their mean initial state and the mean screening of up to three of them. In the oxide they are those 3 to 5.5 Å from the metal, which screens them more than it would a thick film, and so unevenly that this zero is uncertain by a few tenths of an eV. A shift's initial-state part is that of the core's Kohn–Sham level in the ground state, and its final-state part is the rest, which comes from how the hole is screened. Each binding energy is calculated as a difference from the same line in a gas, and put on an absolute scale by the measured C 1s at 290.91 eV in CH₄ (as given in Huang, J. Chem. Theory Comput., 20, 7990, 2024). A shift uses no measured value. Bader charges are our DFT code's, in r²SCAN, without the hole. Atoms keep their numbers in the clean stack. A depth counts from the plane that divides two layers, which an interface's own atoms can lie on either side of. Added atoms follow the last. A change is an atom's binding energy with the defect, less its own in the clean stack. Places in Å count from the defect's centre, with z across the layers.", "mean_lines_of_the_clean_stack": [{"line": "Ta 4f", "layer": "electrode", "inner_atoms": 13, "of_which_a_hole_counts_in_the_mean": 1, "shift_eV": "the zero", "Ta 4f binding energy from the Fermi level, less that of gaseous TaF₅ from the vacuum, eV": {"r²SCAN": -11.98, "LAK": -11.84, "PBEsol": -11.6}, "standard_deviation_of_their_initial_state_shifts_in_PBEsol_eV": 0.02}, {"line": "C 1s", "layer": "electrode", "inner_atoms": 13, "of_which_a_hole_counts_in_the_mean": 1, "shift_eV": "the zero", "C 1s binding energy from the Fermi level, eV": {"r²SCAN": 283.01, "LAK": 283.03, "PBEsol": 283.34}, "standard_deviation_of_their_initial_state_shifts_in_PBEsol_eV": 0.05}], "the_same_atoms_in_the_clean_stack": [{"atom": "Ta74", "place": "4.4 Å into the electrode from the electrode's outer plane at interface 1", "bonds_angstrom": {"C92": 2.196, "C40": 2.246, "C70": 2.252, "C62": 2.253, "C54": 2.257, "C63": 2.277}, "bader_charge": 2.01, "Ta 4f shift, eV": {"r²SCAN": -0.05, "LAK": -0.06, "PBEsol": -0.03}, "parts_of_PBEsol's_shift_eV": {"initial_state": 0.01, "final_state": -0.04}, "Ta 4f binding energy from the Fermi level, less that of gaseous TaF₅ from the vacuum, eV": {"r²SCAN": -12.03, "LAK": -11.9, "PBEsol": -11.63}}, {"atom": "C91", "place": "2.2 Å into the electrode from the electrode's outer plane at interface 1", "bonds_angstrom": {"Ta125": 2.201, "Ta96": 2.213, "Ta101": 2.232, "Ta73": 2.246, "Ta102": 2.246, "Ta95": 2.261}, "bader_charge": -2.04, "C 1s shift, eV": {"r²SCAN": 0.14, "LAK": 0.16, "PBEsol": 0.12}, "parts_of_PBEsol's_shift_eV": {"initial_state": 0.02, "final_state": 0.1}, "C 1s binding energy from the Fermi level, eV": {"r²SCAN": 283.15, "LAK": 283.19, "PBEsol": 283.46}}], "with_the_defect": [{"place": "4.4 Å into the electrode from the electrode's outer plane at interface 1", "atoms_with_a_hole": [{"atom": "Ta74", "which": "2.4 Å from the defect's centre", "place": "4.4 Å into the electrode from the electrode's outer plane at interface 1", "bonds_angstrom": {"C63": 2.152, "C92": 2.206, "C40": 2.238, "C62": 2.253, "C54": 2.287}, "bader_charge": 1.71, "Ta 4f shift, eV": {"r²SCAN": -0.27, "LAK": -0.29, "PBEsol": -0.24}, "parts_of_PBEsol's_shift_eV": {"initial_state": -0.19, "final_state": -0.05}, "Ta 4f binding energy from the Fermi level, less that of gaseous TaF₅ from the vacuum, eV": {"r²SCAN": -12.25, "LAK": -12.13, "PBEsol": -11.84}, "change_eV": {"r²SCAN": -0.23, "LAK": -0.23, "PBEsol": -0.2}, "parts_of_PBEsol's_change_eV": {"initial_state": -0.2, "final_state": 0.0}}, {"atom": "C91", "which": "3.1 Å from the defect's centre", "place": "2.2 Å into the electrode from the electrode's outer plane at interface 1", "bonds_angstrom": {"Ta96": 2.176, "Ta125": 2.192, "Ta101": 2.193, "Ta73": 2.24, "Ta95": 2.241, "Ta102": 2.243}, "bader_charge": -2.09, "C 1s shift, eV": {"r²SCAN": 0.29, "LAK": 0.31, "PBEsol": 0.25}, "parts_of_PBEsol's_shift_eV": {"initial_state": 0.09, "final_state": 0.16}, "C 1s binding energy from the Fermi level, eV": {"r²SCAN": 283.29, "LAK": 283.34, "PBEsol": 283.59}, "change_eV": {"r²SCAN": 0.14, "LAK": 0.16, "PBEsol": 0.12}, "parts_of_PBEsol's_change_eV": {"initial_state": 0.06, "final_state": 0.06}}], "near_atoms_angstrom": {"Ta50": [0.05, 0.01, -2.25], "Ta102": [0.01, -0.02, 2.27], "Ta64": [-2.29, -0.45, 0.0], "Ta77": [0.42, -2.33, -0.01], "Ta74": [-0.42, 2.34, -0.01], "Ta73": [2.33, 0.47, -0.03], "C30": [-2.2, -0.43, -2.2], "C92": [-0.42, 2.22, 2.19], "C91": [2.2, 0.44, 2.2], "C82": [-2.2, -0.43, 2.22], "C99": [0.41, -2.21, 2.23], "C47": [0.41, -2.22, -2.22], "C54": [-2.64, 1.78, 0.01], "C39": [2.21, 0.44, -2.25], "C69": [2.65, -1.77, -0.02], "C40": [-0.4, 2.23, -2.25], "C59": [-1.78, -2.68, 0.03]}, "PBEsol's initial-state changes of the near atoms' lines, with no hole, eV": {"Ta50 4f": -0.16, "Ta102 4f": -0.17, "Ta64 4f": -0.17, "Ta77 4f": -0.21, "Ta74 4f": -0.2, "Ta73 4f": -0.17, "C30 1s": 0.06, "C92 1s": 0.08, "C91 1s": 0.06, "C82 1s": 0.04, "C99 1s": 0.05, "C47 1s": 0.08, "C54 1s": 0.04, "C39 1s": 0.05, "C69 1s": 0.04, "C40 1s": 0.06, "C59 1s": 0.04}}], "agreement_of_the_functionals_on_the_changes": {"margin": 0.1, "all methods": {"on_each_atom's_sign": {"agree": 2, "disagree": 0}, "on_each_pair's_order": {"agree": 1, "disagree": 0}}, "LAK against r²SCAN": {"on_each_atom's_sign": {"agree": 2, "disagree": 0}, "on_each_pair's_order": {"agree": 1, "disagree": 0}, "mean_difference": 0.01, "mean_absolute_difference_as_percent_of_the_mean_size": 5.4, "mean_absolute_difference_in_changes_between_atoms_as_percent_of_their_mean_size": 5.4}, "PBEsol against r²SCAN": {"on_each_atom's_sign": {"agree": 2, "disagree": 0}, "on_each_pair's_order": {"agree": 1, "disagree": 0}, "mean_difference": 0.005, "mean_absolute_difference_as_percent_of_the_mean_size": 13.5, "mean_absolute_difference_in_changes_between_atoms_as_percent_of_their_mean_size": 13.5}}, "median minutes for one hole on 32 CPUs, with each functional starting from the last one's orbitals": {"PBEsol": 14.3, "r²SCAN": 14.9, "LAK": 10.1}, "run_times": ["single points of the ground state in VASP, in PBEsol, then r²SCAN, then LAK, 2 runs (309 to 310 atoms): 1,476 to 1,835 s each on 32 vCPUs (AMD EPYC, Intel Xeon).", "single points with a core hole in VASP, in PBEsol, then r²SCAN, then LAK, 6 runs (309 to 310 atoms): 1,399 to 5,876 s each on 32 vCPUs (AMD EPYC, Intel Xeon)."]}